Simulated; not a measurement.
{"formula": "PdGeSeS2", "space_group": "C2/m", "property": "spin–orbit splittings at the band edges", "method": {"name": "r²SCAN with spin–orbit coupling", "program": "dft", "known_error": "In our tests on 11 semiconductors with no atom heavier than tellurium, r²SCAN's split-off energies were typically 5% under the measured ones (in Carrier and Wei, arXiv:cond-mat/0403409), while its gaps are usually too narrow, and its spin splittings have had only one test against measurement (Sakano et al., arXiv:1205.3005)."}, "notes": ["The bands, and so the gap, were made self-consistent with spin–orbit coupling, with no atom moved.", "The crystal has an inversion, which with time reversal keeps every level twofold, so no band's spins are split.", "Coordinates of k are in the reciprocal axes of the conventional cell.", "The remaining notes are on the crystal's structure and ground state.", "The gap in r²SCAN+rVV10 is typically 20 to 30% too narrow, by our tests."], "values": {"r²SCAN_gap_without_the_coupling_eV": 1.27, "r²SCAN_gap_with_the_coupling_eV": 1.25, "valence_top_at": "zone-boundary point k = (0, 0, 0.5)", "conduction_bottom_at": "near k = (0.02, 0.23, −0.5)", "valence_spin_splitting_meV": 0, "valence_spin_splitting_coefficient_α_eV_Å": 0, "conduction_spin_splitting_meV": 0, "conduction_spin_splitting_coefficient_α_eV_Å": 0}, "structure": {"cell": {"a": 14.324, "b": 3.502, "c": 9.364, "beta": 107.33}, "sites": [["Pd", "4i", 0.1174, 0, 0.4823], ["Ge", "4i", 0.4152, 0, 0.1904], ["Se", "4i", 0.4118, 0, 0.7071], ["S", "4i", 0.1294, 0, 0.9646], ["S", "4i", 0.3251, 0, 0.3476]], "relaxed_in": "r²SCAN+rVV10", "starting_structure": "a calculated one from the Open Quantum Materials Database"}, "ground_state": {"method": "r²SCAN+rVV10", "program": "dft", "energy_above_hull_meV_per_atom": 2, "magnetic_order": "none"}, "notes_on_the_results": {"notes": ["Without the coupling, neither edge is a threefold level that lies clear of the other bands, so no split-off energy is given."]}, "run_times": {"this_property": ["r²SCAN single point, 2 runs (10 atoms): 11 s (60 k-points) and 23 s (225 k-points) on 4 vCPUs (AMD EPYC).", "r²SCAN single point with band energies (10 atoms, 60 k-points, bands at 104 k-points): 9 s on 16 vCPUs (AMD EPYC).", "r²SCAN single point with band energies, 2 runs (10 atoms, 60 k-points): 13 s (bands at 26 k-points) and 16 s (bands at 32 k-points) on 4 vCPUs (AMD EPYC).", "r²SCAN+SOC single point with band energies (10 atoms, 60 k-points, with a search for the band edges over many further k-points): 15 s on 16 vCPUs (AMD EPYC).", "Together these used 11 vCPU-minutes."]}}